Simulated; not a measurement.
{"step": "WO(N(CH3)2)* → WO* + N(CH3)2*", "face": "W(110)", "about": "Part of a network of reactions for the thermal atomic layer deposition of W on itself. The slab was cut from the crystal at rev-vdW-DF2's lattice (a = 3.172 Å), and is 6.7 Å thick, with its lowest 50% of atoms held. In rev-vdW-DF2's tests of this slab with Cl, CO and an adatom, a finer k-mesh than the energies' moved an energy of adsorption by up to 0.04 eV (2.1%), a wider cell (where the site was the same) by 0.010 eV (0.5%), and more held layers by 0.02 eV (0.8%), where the percentages are of those energies' mean size.", "method": "Plane-wave PAW DFT in our DFT code. rev-vdW-DF2 made the structures and vibrations, from starts that learned potentials proposed, and r²SCAN+rVV10, optB88-vdW and RPBE are single points on those structures. optB88-vdW is close kin to rev-vdW-DF2, so their agreement shows little, and RPBE has no dispersion, so it binds large fragments too weakly. A star marks what is adsorbed. Each fragment is alone in its cell on a clean face, where a film that grows is crowded and rough. Energies are electronic, with no zero-point energy unless they say so. The slab is W64, with its lowest 32 atoms held, in a cell of 1.14 nm² by 25 Å, with a dipole correction. Its k-mesh is 3×3 for structures and 3×3 for energies, which are extrapolated from a Gaussian smearing of 0.2 eV. Each energy had a search for lower electronic states. rev-vdW-DF2's also tested for a magnet, and the other methods have spin only where it found one. Wavenumbers are with the slab held still, so by the reduced mass the stretch of a bond to one of its atoms is too low, by up to about half where that atom is much the lighter. Reactants and products are each at their lowest found, and apart, from runs that aren't among those timed here. Atoms count as bonded within 1.22 times the sum of their covalent radii plus 0.1 Å, and hollows of different stacking aren't told apart.", "search": "The learned potential PET-MAD began 18 scans and 40 guesses with the bonds half made, and refined the lowest, which it also tried at 24 other places. Another learned potential climbed from 32 copies of the lowest tops. DFT tried 2 of the lowest paths, and a lower one may exist. Moves between sites and conformers are taken to be faster than the step. One calculator jumped between all these structures, which is the likely cause of any warning on its trajectory's energy.", "known_errors": ["Against 15 barriers of small molecules on Ru, Rh, Ir and NiAl, derived from measurements (three are those of functionals that match molecular beams, one of them RPBE), the mean absolute error was 0.41 eV (46% of the mean size) in rev-vdW-DF2, 0.50 (55%) in r²SCAN+rVV10, 0.35 (39%) in optB88-vdW and 0.16 (18%) in RPBE. On average rev-vdW-DF2 put the 7 from the gas 0.56 eV (77%) too low, the 5 splittings on the surface 0.29 eV (31%) too low and the 3 recombinations 0.28 eV (22%) too high. In rev-vdW-DF2, 29 differences between them of over 0.2 eV (0.87 on average) were 58% off, and 86% had the right sign. So rev-vdW-DF2 missed our pass mark (0.2 eV and 25%, with differences under 50% off and 85% right in sign). RPBE met it. Trends between faces are barely tested. No measured case had a halogen, a precursor or a large ligand, or was on Mo or a silicide.", "In all 26 whole reactions that were checked against tabulated enthalpies (of metal halides, carbonyls and RuO₄), all four methods put the way from the gaseous precursor to the film too far uphill, by a mean 1.6 to 1.9 eV a molecule (47% to 57% of the mean size). Their spread doesn't show this error, and how it's shared among the steps is unknown.", "A random 162 steps were searched again on PET-MAD alone, about three times as hard and from another seed. In rev-vdW-DF2 its top was over 0.1 eV lower (about 14% of a typical barrier) in 24, and that much higher in 11. Only 10 of the lower ones were converged saddles that lead to the products, and those were at most 0.5 eV lower.", "As a test of the program alone, VASP made r²SCAN+rVV10 single points on the same structures for 1099 steps of smaller fragments without spin. Its barriers differed from our DFT code's by a mean 0.004 eV (0.6% of their mean size), and by at most 0.03."], "outcome": "The top is a saddle that was converged on DFT's forces, with a negative curvature along its mode. DFT relaxations from its two sides gave the structures before and after it. Those could stop at 0.05 eV/Å, so either may be a shelf and no true minimum.", "top_above_the_reactants_eV": {"rev-vdW-DF2": 1.18, "r²SCAN+rVV10": 1.25, "optB88-vdW": 1.2, "RPBE": 1.24, "range": "0.07 eV, 6% of their mean size (0.07 eV without RPBE)"}, "reaction_energy_eV": {"rev-vdW-DF2": 0.81, "r²SCAN+rVV10": 0.86, "optB88-vdW": 0.85, "RPBE": 0.88, "range": "0.07 eV, 8% of their mean size (0.05 eV without RPBE)", "signs": "agree"}, "rates": {"about": "By transition-state theory, at kT/h over the highest in free energy of the top and the two sides, with no tunnelling, diffusion or count of equivalent paths. Where two fragments meet, a constant is per site, and is to be multiplied by both coverages. The adsorbate's atoms vibrate harmonically on a rigid slab, with imaginary modes and those under 50 cm⁻¹ raised to that, which understates the entropy of what is loosely bound.", "°C": [200, 300, 400], "forward": {"rev-vdW-DF2_zero_point_change_to_the_top_eV": -0.05, "rev-vdW-DF2_prefactor_over_the_top_at_300_°C_per_s": "8.5e+12", "log10_rate_constant_per_s": {"rev-vdW-DF2": [0.8, 3.0, 4.5], "r²SCAN+rVV10": [0.1, 2.4, 4.0], "optB88-vdW": [0.7, 2.9, 4.4], "RPBE": [0.2, 2.5, 4.0], "range": [0.7, 0.6, 0.5], "range_without_RPBE": [0.7, 0.6, 0.5]}}, "backward": {"rev-vdW-DF2_zero_point_change_to_the_top_eV": -0.01, "rev-vdW-DF2_prefactor_over_the_top_at_300_°C_per_s": "5.3e+12", "log10_rate_constant_per_s": {"rev-vdW-DF2": [8.9, 9.6, 10.1], "r²SCAN+rVV10": [8.7, 9.4, 9.9], "optB88-vdW": [9.1, 9.8, 10.2], "RPBE": [9.0, 9.6, 10.1], "range": [0.4, 0.4, 0.3], "range_without_RPBE": [0.4, 0.4, 0.3]}}}, "in_rev-vdW-DF2": {"apart": {"WO(N(CH3)2)*": "W to 4 W; N to 1 W; O to 1 W", "WO*": "W to 4 W; O to 1 W", "N(CH3)2*": "N to 2 W"}, "along_the_path": {"before": {"eV_against_the_top_on_the_structures_mesh": -1.18, "parting_W1–N6_Å": 2.14, "bonded": "W to 4 W; N to 1 W; O to 1 W"}, "top": {"eV_against_the_top_on_the_structures_mesh": 0.0, "parting_W1–N6_Å": 3.0, "bonded": "W to 4 W; N to 1 W; O to 1 W"}, "after": {"eV_against_the_top_on_the_structures_mesh": -0.26, "parting_W1–N6_Å": 3.59, "bonded": "W to 4 W; N to 2 W; O to 1 W"}}, "at_the_top": {"bonds_to_the_slab_Å": {"W1–W(s)": [2.54, 2.54, 2.83, 2.89], "N6–W(s)": [2.15], "O11–W(s)": [2.03]}, "own_bonds_Å": {"C2–N6": 1.48, "N6–C7": 1.48, "W1–O11": 1.84}, "bader_charge_e": -1.02, "bader_charges_e": {"W1": 0.5, "C2": 0.3, "N6": -1.11, "C7": 0.3, "O11": -1.01}, "work_function_eV": {"clean": 5.02, "with_it": 4.22}, "d_band_centre_of_the_bonded_atoms_when_clean_eV": 0.0, "largest_move_of_a_slab_atom_Å": 0.24, "wavenumbers_cm-1": "203i 77 89 100 125 166 175 222 229 262 280 314 396 482 676 888 986 1052 1086 1093 1163 1358 1375 1382 1401 1419 1435 2821 2838 2874 2899 2940 2949", "structure_Å": "W1 0.00 0.00 1.95; C2 -2.77 2.45 2.91; H3 -2.13 2.32 3.80; H4 -3.80 2.67 3.24; H5 -2.38 3.33 2.36; N6 -2.73 1.24 2.06; C7 -3.18 0.11 2.90; H8 -3.17 -0.84 2.33; H9 -2.51 -0.03 3.78; H10 -4.20 0.28 3.28; O11 1.50 -1.03 2.22; W(s) 1.86 -1.27 0.24; W(s) 0.93 1.36 0.01; W(s) -0.93 -1.31 -0.01; W(s) -1.82 1.28 0.11"}}, "run_times": ["a search for a fragment's poses with the learned potential PET-MAD (75 atoms): 553 s on 16 vCPUs (AMD EPYC).", "a search for a step's saddles with the learned potential PET-MAD (75 atoms): 806 s on 16 vCPUs (AMD EPYC).", "rev-vdW-DF2 search for a saddle and its ends in our DFT code, with the learned potential PET-MAD choosing the steps (75 atoms): 947 s on 16 vCPUs (AMD EPYC).", "rev-vdW-DF2 relaxation of a slab in our DFT code (64 atoms): 78 s on 16 vCPUs (Intel Xeon).", "rev-vdW-DF2 single point on a slab in our DFT code, with a search for lower electronic states, 3 runs (64 to 75 atoms): 122 to 638 s each on 16 vCPUs (AMD EPYC, Intel Xeon).", "r²SCAN+rVV10 single point on a slab in our DFT code, with a search for lower electronic states, 2 runs (64 to 75 atoms): 151 to 263 s each on 16 vCPUs (AMD EPYC, Intel Xeon).", "optB88-vdW single point on a slab in our DFT code, with a search for lower electronic states, 2 runs (64 to 75 atoms): 45 to 70 s each on 16 vCPUs (AMD EPYC).", "RPBE single point on a slab in our DFT code, with a search for lower electronic states, 2 runs (64 to 75 atoms): 29 to 75 s each on 16 vCPUs (AMD EPYC, Intel Xeon).", "searches for saddles and their ends with a learned potential, and not DFT (75 atoms): 22 s on one shared H100.", "rev-vdW-DF2 force constants of an adsorbate by finite differences in our DFT code, 2 runs (75 atoms): 946 to 1,350 s each on 16 vCPUs (AMD EPYC, Intel Xeon)."]}